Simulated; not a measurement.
{"material": "amorphous Sr₀.₉Hf₀.₁O₁.₁ on Si", "family": "amorphous insulators on silicon, germanium and other cubic channels", "design": {"channel": "Si", "host": "Sr", "guest": "Hf", "share": 0.1, "nitrogen": 0}, "what": "one cell of amorphous Sr₀.₉Hf₀.₁O₁.₁", "formula": "Hf5Sr43O53", "method": "Quenched from the melt with the learned potential PET-MAD, which also gave the vibrations, and relaxed with its cell in r²SCAN (our DFT code). The gap with vibrations is from one snapshot, so its difference from the gap at rest is noisy. A gap is at Γ. It passes over one filled level for every 20 anions, and up to as many empty ones that are spread over fewer than ten atoms. Our DFT code is version 0.2.0, and VASP is version 6.6.1, in our patched build r10. PET-MAD gives forces in two ways, as the gradient of its energy and by a quicker direct prediction, which needn't agree with it. This cell was quenched with the gradient, and the glasses in the method's own check against measurements with the direct forces. The optical permittivity is from r²SCAN in VASP.", "check_against_measurements": {"summary": "This method failed its check, against internal photoemission from one group on 12 channels and photoemission from seven groups on silicon. Between channels, a change in the insulator's conduction edge over the channel's valence edge was 0.68 eV off (root mean square), where 0.5 was allowed and predicting no change gives 0.70. A change of insulator was 0.69 eV off for electrons, against 0.64, and 0.87 for holes, against 0.92. Without silica, both were about twice as far off as predicting no change. Against internal photoemission, the conduction edges of insulators other than silica lay 0.5 eV too low on silicon, on average, and 0.5 eV too high on germanium. Barriers for holes were 0.7 eV too high on average, and Al₂O₃'s and HfO₂'s on silicon 0.9 to 2.3 eV too high. Nine of the alloy channels weren't compared, SiGe among them. The channel's gap, which the barrier for electrons subtracts, is unchecked, as are the density, the permittivity and the bonds.", "properties": {}}, "caveats": ["By our own rule, a cell is partly crystallised if its cations' strongest Bragg peak is over half a perfect crystal's. Glassy ones have 0.15 to 0.4 of it, and some lie between.", "The hybrid's gaps of these glasses can miss those of real films by about 2 eV either way. Silica's is 9.9 eV against a measured 8.9 (Afanas'ev and Stesmans, 2000)."], "quench_ps": 13.8, "partly_crystallised": false, "density_g_cm3": 4.638, "optical_permittivity_zz": 3.267, "gap_ev": {"r2scan": 2.712, "hse06": 3.649, "dielectric_dependent_pbe0": 4.841, "dielectric_dependent_pbe0_with_vibrations": 4.564}, "cations": {"Hf": {"anions_around": 4.6, "median_bond_angstrom": 1.996}, "Sr": {"anions_around": 5.209, "median_bond_angstrom": 2.503}}, "largest_force_left_ev_angstrom": 0.039, "structure_from_learned_potential": {"lattice_angstrom": [[12.557, 0.0, 0.0], [0.0, 12.557, 0.0], [0.0, 0.0, 12.557]], "sites_fractional": [["Hf", 0.5966, 0.1639, 0.2908], ["Sr", 0.0507, 0.1497, 0.5241], ["Sr", 0.6787, 0.8358, 0.806], ["O", 0.5168, 0.8796, 0.9053], ["Sr", 0.8936, 0.9884, 0.3692], ["Sr", 0.4031, 0.587, 0.7609], ["O", 0.4979, 0.9128, 0.3932], ["Sr", 0.0688, 0.2587, 0.055], ["O", 0.777, 0.853, 0.4538], ["Sr", 0.9947, 0.5421, 0.5462], ["O", 0.074, 0.5613, 0.7209], ["Sr", 0.2161, 0.3812, 0.5693], ["Sr", 0.2658, 0.123, 0.6643], ["O", 0.2937, 0.0238, 0.2408], ["O", 0.2394, 0.202, 0.4966], ["Sr", 0.4852, 0.2797, 0.565], ["O", 0.5953, 0.137, 0.1217], ["Sr", 0.3829, 0.782, 0.9887], ["Hf", 0.161, 0.4994, 0.831], ["Hf", 0.8817, 0.8111, 0.5671], ["Sr", 0.9092, 0.0099, 0.7795], ["Sr", 0.1512, 0.8549, 0.5356], ["O", 0.7611, 0.9782, 0.9195], ["O", 0.7124, 0.0514, 0.3115], ["O", 0.0002, 0.7395, 0.4818], ["O", 0.6722, 0.3042, 0.279], ["O", 0.9269, 0.6174, 0.2083], ["Sr", 0.8423, 0.2005, 0.2198], ["Sr", 0.8283, 0.6569, 0.3772], ["O", 0.9142, 0.1317, 0.0616], ["Sr", 0.3245, 0.5882, 0.4355], ["Sr", 0.6397, 0.9932, 0.5065], ["Sr", 0.7548, 0.166, 0.9533], ["O", 0.4799, 0.5783, 0.9662], ["Sr", 0.3113, 0.3446, 0.3049], ["O", 0.2691, 0.9189, 0.8672], ["Sr", 0.3768, 0.1343, 0.1044], ["Sr", 0.563, 0.4513, 0.3829], ["O", 0.3065, 0.9597, 0.5908], ["Sr", 0.3528, 0.8464, 0.2642], ["O", 0.9295, 0.3594, 0.1607], ["O", 0.5528, 0.4748, 0.7706], ["Sr", 0.7897, 0.466, 0.2262], ["O", 0.7456, 0.8312, 0.133], ["O", 0.6319, 0.3497, 0.9278], ["O", 0.4434, 0.2129, 0.2656], ["O", 0.5505, 0.1498, 0.4464], ["Sr", 0.1411, 0.9744, 0.1519], ["Sr", 0.9668, 0.3193, 0.7604], ["Sr", 0.4315, 0.3241, 0.8489], ["O", 0.6529, 0.6159, 0.3191], ["O", 0.8765, 0.4684, 0.4025], ["Sr", 0.6576, 0.562, 0.6259], ["Sr", 0.8125, 0.6762, 0.0551], ["Sr", 0.8898, 0.942, 0.0671], ["O", 0.996, 0.9021, 0.242], ["O", 0.023, 0.3269, 0.5797], ["Sr", 0.6124, 0.9418, 0.0545], ["Sr", 0.1203, 0.758, 0.9486], ["O", 0.8235, 0.6595, 0.5823], ["O", 0.4931, 0.8073, 0.1456], ["O", 0.2094, 0.7919, 0.1198], ["Sr", 0.0789, 0.7329, 0.2821], ["O", 0.8292, 0.4439, 0.7076], ["Sr", 0.0368, 0.3814, 0.3294], ["O", 0.449, 0.635, 0.5872], ["O", 0.2523, 0.7648, 0.4059], ["Sr", 0.8258, 0.3261, 0.5057], ["O", 0.9401, 0.1894, 0.3808], ["Sr", 0.3662, 0.0723, 0.4079], ["Hf", 0.6187, 0.5184, 0.9181], ["O", 0.2416, 0.6066, 0.9132], ["Sr", 0.4366, 0.8198, 0.5452], ["O", 0.1957, 0.1115, 0.0147], ["Sr", 0.5551, 0.3397, 0.1096], ["O", 0.8635, 0.8297, 0.7237], ["O", 0.7077, 0.637, 0.8602], ["O", 0.9732, 0.6454, 0.9526], ["Sr", 0.4428, 0.9801, 0.7683], ["O", 0.573, 0.901, 0.6572], ["O", 0.6444, 0.3822, 0.5512], ["Sr", 0.3145, 0.4803, 0.0716], ["O", 0.3897, 0.407, 0.4666], ["O", 0.9727, 0.9579, 0.5531], ["O", 0.1558, 0.4969, 0.4349], ["O", 0.3868, 0.3125, 0.0283], ["Sr", 0.0247, 0.5091, 0.0823], ["O", 0.1003, 0.1031, 0.7665], ["O", 0.1681, 0.3981, 0.1729], ["Hf", 0.1566, 0.0239, 0.8917], ["O", 0.4356, 0.1784, 0.7302], ["O", 0.0391, 0.9351, 0.938], ["Sr", 0.5456, 0.6258, 0.1605], ["O", 0.4326, 0.4836, 0.2278], ["O", 0.6821, 0.5237, 0.0701], ["O", 0.8273, 0.1907, 0.776], ["Sr", 0.6914, 0.3243, 0.7397], ["O", 0.0781, 0.396, 0.915], ["Sr", 0.8869, 0.6219, 0.7791], ["Sr", 0.6449, 0.8368, 0.2941], ["O", 0.2811, 0.4282, 0.7568]]}, "structure_after_r2scan": {"lattice_angstrom": [[12.487, -0.192, -0.028], [-0.192, 12.599, 0.21], [-0.028, 0.21, 12.54]], "sites_fractional": [["Hf", 0.5949, 0.1509, 0.2807], ["Sr", 0.0552, 0.1457, 0.5311], ["Sr", 0.6719, 0.8269, 0.8046], ["O", 0.5016, 0.8566, 0.9015], ["Sr", 0.9002, 0.9877, 0.3708], ["Sr", 0.4092, 0.6026, 0.7667], ["O", 0.499, 0.9208, 0.3873], ["Sr", 0.0688, 0.2675, 0.0585], ["O", 0.7742, 0.8554, 0.4555], ["Sr", 0.0002, 0.5343, 0.5566], ["O", 0.0861, 0.6039, 0.7206], ["Sr", 0.2291, 0.3765, 0.576], ["Sr", 0.2618, 0.1068, 0.6689], ["O", 0.2879, 0.0238, 0.2412], ["O", 0.2457, 0.2004, 0.4991], ["Sr", 0.4915, 0.265, 0.5661], ["O", 0.5802, 0.1198, 0.1162], ["Sr", 0.3802, 0.7537, 0.005], ["Hf", 0.1591, 0.52, 0.83], ["Hf", 0.8776, 0.8074, 0.5669], ["Sr", 0.8923, 0.0106, 0.7771], ["Sr", 0.1505, 0.8348, 0.5465], ["O", 0.7478, 0.9776, 0.9148], ["O", 0.7165, 0.0459, 0.3042], ["O", 0.9924, 0.7361, 0.4777], ["O", 0.6776, 0.2886, 0.2628], ["O", 0.9286, 0.6166, 0.2098], ["Sr", 0.8476, 0.1983, 0.2216], ["Sr", 0.8284, 0.6477, 0.3823], ["O", 0.9039, 0.1393, 0.0535], ["Sr", 0.3336, 0.5868, 0.434], ["Sr", 0.6452, 0.9961, 0.5061], ["Sr", 0.7432, 0.1668, 0.9469], ["O", 0.4817, 0.5765, 0.9725], ["Sr", 0.3123, 0.3407, 0.3117], ["O", 0.2529, 0.9597, 0.8402], ["Sr", 0.371, 0.1374, 0.1018], ["Sr", 0.5683, 0.4179, 0.3728], ["O", 0.304, 0.9561, 0.5813], ["Sr", 0.3504, 0.8493, 0.2657], ["O", 0.9378, 0.3614, 0.1671], ["O", 0.5634, 0.4975, 0.7692], ["Sr", 0.7994, 0.4596, 0.2293], ["O", 0.737, 0.8224, 0.1305], ["O", 0.6325, 0.3571, 0.9257], ["O", 0.4456, 0.216, 0.2615], ["O", 0.5562, 0.1485, 0.4396], ["Sr", 0.1392, 0.9711, 0.1452], ["Sr", 0.9806, 0.304, 0.7663], ["Sr", 0.4333, 0.3328, 0.8395], ["O", 0.6449, 0.5977, 0.3491], ["O", 0.8838, 0.4636, 0.4071], ["Sr", 0.6284, 0.5703, 0.5836], ["Sr", 0.8194, 0.6766, 0.0529], ["Sr", 0.8787, 0.948, 0.0683], ["O", 0.9891, 0.9036, 0.236], ["O", 0.0343, 0.3242, 0.5824], ["Sr", 0.6011, 0.929, 0.048], ["Sr", 0.1179, 0.7686, 0.9382], ["O", 0.8118, 0.658, 0.5832], ["O", 0.4897, 0.7954, 0.1559], ["O", 0.2063, 0.7936, 0.1157], ["Sr", 0.0752, 0.7363, 0.2856], ["O", 0.8666, 0.4432, 0.7025], ["Sr", 0.0427, 0.3771, 0.3398], ["O", 0.4442, 0.6428, 0.5869], ["O", 0.2516, 0.7612, 0.4084], ["Sr", 0.8353, 0.3206, 0.5189], ["O", 0.9412, 0.1882, 0.3887], ["Sr", 0.3625, 0.072, 0.4073], ["Hf", 0.6211, 0.5239, 0.9242], ["O", 0.2447, 0.6171, 0.9189], ["Sr", 0.4331, 0.8263, 0.5416], ["O", 0.1848, 0.1197, 0.0153], ["Sr", 0.554, 0.339, 0.1068], ["O", 0.8551, 0.8299, 0.7219], ["O", 0.7195, 0.6427, 0.8793], ["O", 0.9806, 0.6434, 0.9511], ["Sr", 0.4439, 0.98, 0.7721], ["O", 0.5691, 0.9054, 0.6567], ["O", 0.6499, 0.3766, 0.5544], ["Sr", 0.3186, 0.4708, 0.0669], ["O", 0.4022, 0.4047, 0.4707], ["O", 0.9783, 0.9506, 0.5526], ["O", 0.1655, 0.491, 0.4403], ["O", 0.3881, 0.311, 0.0168], ["Sr", 0.036, 0.5166, 0.0887], ["O", 0.082, 0.1228, 0.7633], ["O", 0.1745, 0.3928, 0.1772], ["Hf", 0.1382, 0.0434, 0.8894], ["O", 0.4272, 0.1803, 0.732], ["O", 0.0281, 0.9402, 0.9373], ["Sr", 0.5575, 0.6208, 0.1755], ["O", 0.44, 0.471, 0.2213], ["O", 0.6841, 0.5196, 0.0786], ["O", 0.8173, 0.1944, 0.7675], ["Sr", 0.7065, 0.3534, 0.741], ["O", 0.08, 0.4085, 0.9149], ["Sr", 0.8853, 0.6219, 0.7771], ["Sr", 0.6473, 0.8456, 0.2959], ["O", 0.2786, 0.4492, 0.7607]]}, "run_times": ["r²SCAN and HSE06 on the channel's crystal in our DFT code (8 atoms): 26 s on 16 vCPUs (Intel Xeon).", "melt and quench of the insulator on the channel with PET-MAD, 10 runs (213 atoms): 531 to 1,423 s each on 16 vCPUs (AMD EPYC, Intel Xeon).", "r²SCAN relaxation of the stack in our DFT code, 10 runs (213 atoms): 207 to 408 s each on 16 vCPUs (AMD EPYC, Intel Xeon).", "melt, quench and vibrations of the glass with PET-MAD, on its energy's gradient, 6 runs (101 atoms): 2,494 to 2,676 s each on 4 vCPUs (AMD EPYC).", "r²SCAN relaxation of the glass in our DFT code, 6 runs (101 atoms): 129 to 634 s each on 16 vCPUs (AMD EPYC, Intel Xeon).", "levels of the glass in our DFT code, once with HSE06 and twice with dielectric-dependent PBE0, 6 runs (101 atoms): 382 to 730 s each on 16 vCPUs (AMD EPYC, Intel Xeon)."]}